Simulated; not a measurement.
{"formula": "LiB6C", "space_group": "Amm2", "property": "lattice thermal conductivity", "of": {"temperature_K": 300}, "method": {"name": "the phonons' Boltzmann equation with three-phonon, four-phonon and isotope scattering, and wave-like tunnelling between branches, on forces from r²SCAN", "program": "The DFT code, phono3py 4.13 and FourPhonon 1.3, with our own scripts for the force constants", "known_error": "In our test of r²SCAN near 300 K on 44 crystals that are bonded in three dimensions, it lay typically 13% above single crystals' measured values and 50% above polycrystals', and one in ten was off by a factor of 2."}, "notes": ["The conductivity is a mean over directions, for the perfect lattice as it is at 0 K, whether or not that survives to this temperature.", "The force constants were fitted to the forces in 86 randomly displaced supercells, with Born charges found by perturbation theory with r²SCAN.", "The strongest bonds set the cubic forces' share, which says little of a loosely held atom.", "The carriers' medians are weighted by the heat that each mode carries, and that of the free path needn't be the product of the other two. These medians follow whichever modes still carry the heat, so more scattering can raise them.", "Branches are counted from the lowest at each wavevector.", "The phonons' mesh has 490 wavevectors, and a listed mode's share of the heat is that of all its equivalent wavevectors together. The modes nearest Γ also stand for the longer waves that the mesh misses, so their shares, and those of the lowest frequencies, depend on the mesh.", "Tunnelling between branches is in the conductivity, and is left out of the shares of the heat and of the medians.", "The grains' walls are taken to scatter every phonon. The values by axis within one grain include tunnelling.", "The crystal is taken as perfectly ordered, and any mixing of its elements on one kind of site, as in a solid solution, would usually lower the conductivity, and greatly if their masses differ widely.", "An element's sites are numbered in the order in which the structure lists them.", "Wavevectors q are in the reciprocal axes of the conventional cell. After ≡ comes the shortest equivalent one.", "The remaining notes are on the crystal's structure and ground state.", "The gap in r²SCAN is typically 20 to 30% too narrow, by our tests."], "values": {"conductivity_W_per_m_K": 55, "conductivity_by_axis_W_per_m_K": {"a": 59, "b": 42, "c": 66}, "isotopically_pure_conductivity_W_per_m_K": 60, "conductivity_in_100_nm_grains_W_per_m_K": 19, "conductivity_by_axis_within_one_100_nm_grain_W_per_m_K": {"a": 22, "b": 13, "c": 21}, "frequency_below_which_heat_is_carried_in_100_nm_grains_cm-1": {"50%": 208, "90%": 482}, "percent_of_heat_by_the_lowest_three_branches_in_100_nm_grains": 63, "lattice_thermal_diffusivity_mm2_per_s": 22, "isochoric_heat_capacity_MJ_per_m3_K": 2.54, "heat_carriers": {"median_free_path_nm": 310, "median_speed_km_per_s": 9.2, "median_lifetime_ps": 26, "percent_of_heat_capacity_that_carries_half_the_heat": 0.4}, "frequency_below_which_heat_is_carried_cm-1": {"50%": 144, "90%": 352}, "percent_of_heat_by_frequency_cm-1": {"0 to 100": 17, "100 to 150": 35, "150 to 200": 21, "200 to 250": 12, "250 to 300": 2, "300 to 350": 2, "350 to 400": 3, "400 to 450": 2, "over 450": 5}, "percent_of_heat_by_branch": {"1": 24, "2": 35, "3": 27, "4": 1, "5": 1, "6": 2, "7 to 48": 10}, "modes_that_carry_the_most_heat": [{"branch": 2, "at": "q = (0, 0, 1/7)", "equivalent_wavevectors": 2, "frequency_cm-1": 91, "speed_km_per_s": 11, "lifetime_ps": 110, "percent_of_heat": 5.6}, {"branch": 3, "at": "q = (0, 0, 1/7)", "equivalent_wavevectors": 2, "frequency_cm-1": 132, "speed_km_per_s": 15, "lifetime_ps": 46, "percent_of_heat": 4.8}, {"branch": 3, "at": "q = (0, 1/5, 0)", "equivalent_wavevectors": 2, "frequency_cm-1": 94, "speed_km_per_s": 12, "lifetime_ps": 73, "percent_of_heat": 4.1}, {"branch": 2, "at": "q = (0, 1/5, 1/7)", "equivalent_wavevectors": 4, "frequency_cm-1": 105, "speed_km_per_s": 9.8, "lifetime_ps": 56, "percent_of_heat": 4.0}, {"branch": 3, "at": "q = (1/7, 0, 0)", "equivalent_wavevectors": 2, "frequency_cm-1": 159, "speed_km_per_s": 15, "lifetime_ps": 32, "percent_of_heat": 4.0}, {"branch": 2, "at": "q = (1/7, 0, 0)", "equivalent_wavevectors": 2, "frequency_cm-1": 108, "speed_km_per_s": 10, "lifetime_ps": 64, "percent_of_heat": 3.8}, {"branch": 3, "at": "q = (1/7, 1/5, 0)", "equivalent_wavevectors": 4, "frequency_cm-1": 170, "speed_km_per_s": 14, "lifetime_ps": 22, "percent_of_heat": 3.7}, {"branch": 2, "at": "q = (1/7, 1/5, 1/7)", "equivalent_wavevectors": 8, "frequency_cm-1": 148, "speed_km_per_s": 9.3, "lifetime_ps": 27, "percent_of_heat": 3.4}], "heat_capacity_weighted_anharmonic_linewidth_percent_of_frequency": 0.61, "cubic_forces_at_classical_thermal_displacements_percent_of_harmonic": 12, "four_phonon_percent_of_heat_carrying_phonons_scattering": 4, "tunnelling_percent_of_conductivity": 1}, "structure": {"cell": {"a": 4.693, "b": 8.987, "c": 5.635}, "sites": [["Li", "4d", 0, 0.206, 0], ["B", "4c", 0.3171, 0, 0.0634], ["B", "4c", 0.3166, 0, 0.578], ["B", "4e", 0.5, 0.1694, 0.158], ["B", "4e", 0.5, 0.169, 0.4829], ["B", "8f", 0.1937, 0.0978, 0.3214], ["C", "4c", 0.146, 0, 0.8194]], "relaxed_in": "r²SCAN", "starting_structure": "a calculated one from the Materials Project"}, "ground_state": {"method": "r²SCAN", "program": "dft", "energy_above_hull_meV_per_atom": 0, "magnetic_order": "none"}, "notes_on_the_results": {"notes": ["The conductivity would be 5% higher without four-phonon scattering, and unchanged in the relaxation-time approximation.", "Our own correction for the longest sound waves, which phono3py's mesh samples poorly, gives 23% of the conductivity.", "By the fitted force constants, the lowest optical mode at Γ is 265 cm⁻¹, moving the atoms mostly along a, with 98% of its kinetic energy on Li; and the lowest mode of the waves that double the cell, at the zone-boundary point q = (0, 0, 1) ≡ (0, 1, 0), is 201 cm⁻¹, moving the atoms mostly along a, with 66% of its kinetic energy on B (24% on B5 and 16% on B2), 20% on C and 14% on Li. A mode can be low because its atoms are heavy, so these shares needn't show which atom is held most loosely.", "A separate calculation of its harmonic spectrum, by frozen waves, found no imaginary mode at its own wavevectors."]}, "run_times": {"this_property": ["Drawing of randomly displaced supercells: 2 s on 4 vCPUs (Intel Xeon).", "r²SCAN single point, 88 runs: from 4 s (48 atoms, 18 k-points) to 16 s (80 atoms, 36 k-points) on 16 vCPUs, summing to 12 min.", "r²SCAN single point, 2 runs (48 atoms, 16 k-points): 12 s each on 4 vCPUs (AMD EPYC).", "r²SCAN DFPT permittivity and Born charges with their ground state (16 atoms, 120 k-points, further k-points of its own for the field's response): 18 s on 16 vCPUs (AMD EPYC).", "phono3py and FourPhonon, phonon Boltzmann transport with three-phonon scattering and randomly sampled four-phonon processes, after a fit of force constants to given forces (16 atoms, 490 three-phonon q-points): 4.5 min on 16 vCPUs (Intel Xeon).", "Together these used 4.5 vCPU-hours."]}}